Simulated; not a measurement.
{"film": "amorphous Ga–Zn oxide (Ga:Zn = 1:1)", "defect": "one added H", "method": "Plane-wave PAW DFT in VASP 6.6.1, with the potentials In_d, Ga_d_GW, Zn, O and H, at 450 eV, in a periodic amorphous cell of about 72 metal atoms, made self-consistent at the one k-point (¼, ¼, ¼). Each run begins with a rough one in PBEsol, which in a charged cell gives a BRMIX warning, as it starts from neutral atoms. Every run is a single point at a structure that r²SCAN relaxed in our DFT code, in a cell that a learned potential had quenched. A defect's structure is a minimum from a search about one site. It needn't be the lowest there, nor its charge the stable one. The cell has one defect for about 100 O, and a uniform background cancels any charge. Its O are matched to the perfect film's by the least movement, which also names any vacant site, and a distance from the defect is from the nearest of that site and its H. r²SCAN and LAK are meta-GGAs, and HSE06 is a screened hybrid. A shift is a core electron's binding energy, as XPS sees it, less its element's mean in the perfect cell. An initial-state shift has no hole, and is that of the depth of r²SCAN's 1s level, for the metals too. A shift with the hole comes from the cost in total energy of taking an electron from one atom's O 1s, In 3d, Ga 2p or Zn 2p shell and out of the cell, while the valence electrons relax, without spin, and the atoms and the other core electrons are held. That cost less the 1s level's depth is set against its mean over eight O, or two atoms of that metal, drawn at random from the perfect cell, and the difference is added to the initial-state shift. A defect's cell is aligned with the perfect one on the levels of the half of the atoms that lie furthest from the defect. The atoms described are any hydroxyl's O, the nearest metal to any H on metal and, where electrons are trapped, the nearby metal or pair of metals whose spheres gain most s electrons in r²SCAN. Beside an H, those must also match the metals that hold the electrons in our DFT code. If that leaves no O or no metal, the most changed one is added, which is that within 4 Å whose 1s level the defect moves most, up or down. In, Ga and Zn count as bonded to O within 2.65, 2.35 and 2.5 Å, and to H within 2.45, 2.2 and 2.25, and H to O within 1.3.", "film's_making": "The film is modelled by 8 cubic, periodic and stoichiometric cells of 162 atoms, with no surface and no hydrogen of their own. A learned potential cooled each from a melt, at 10 K/ps from 1,900 to 700 K, at no pressure. r²SCAN relaxed the cells to zero pressure, though a cube keeps a shear stress of about 1 GPa, and aged them: it put a vacancy (neutral, and +2) or a proton at each O, or a hydride beside each metal atom, relaxed, undid that and relaxed again, and kept any form that was over 0.04 eV lower with no O–O or metal–metal bond. A wider search can still find lower ones. A sputtered or ALD film isn't made so, and its structure may differ.", "known_errors": "An initial-state shift can have the wrong sign beside a defect: in our first 450 or so defects, r²SCAN's hole added 0.4 to 1.0 eV at a hydroxyl, and took 0.3 to 1.0 eV from a metal with trapped electrons, 0.2 ± 0.1 from a hydride's metal and 0.1 ± 0.2 from an O beside a vacancy. Beside a charged defect that was alone, with no free carriers, the shifts would be roughly 0.2 eV higher for each positive charge and lower for each negative one, which can be 100% of them, and that isn't added. The few drawn atoms leave the zero of the shifts with a hole unsure by about 0.04 eV, or 8% of a shift of 0.5 eV. In five defects' cells, a cutoff of 600 eV or four k-points moved r²SCAN's shifts by at most 0.01 eV, or 2% of their mean size. Between gases, such shifts were within about 5% of those of PySCF with all electrons, though each metal had only two or three gases. No larger cell was tried, and no second code has repeated a film.", "lab_check": "Against hydroxyls' measured O 1s shifts in eight crystalline hydroxides and oxyhydroxides, r²SCAN's were 14% (0.16 eV) off on average, mostly too small, which passes our bar of 25%. LAK's and HSE06's were 12% off. In amorphous InGaZnO₄, ZnGa₂O₄ and ZnAl₂O₄, seven separations of O 1s from a metal's line, less the same in that metal's own oxide, were 92% (0.23 eV) off in r²SCAN, which misses that bar, though the sources themselves scatter by 0.1 to 0.3 eV. The shifts of metal–metal bonds in GaSe and InSe had the right sign and were 33% too small, but are too few for a test. No shift at a vacancy or a hydride was checked.", "series": "XPS shifts: added H atoms in amorphous Ga–Zn oxide (Ga:Zn = 1:1)", "cell": {"name": "cell 2, site 98", "atoms_with_no_defect": "Ga36 Zn36 O90", "side_Å": 12.53, "film's_density_g/cm³": 5.17}, "charge": "−1", "hydrogen_is": "a hydroxyl", "atoms_within_4_Å_of_the_defect_or_described_below,_by_their_numbers_in_this_cell,_xyz_in_Å": "H 162: 0.00 0.00 0.00; O 75: 0.21 -0.94 -0.14; Ga 6: 0.15 -1.73 1.59; O 83: -1.54 1.64 0.80; Zn 44: -0.28 -1.32 -2.01; O 98: 1.10 0.02 2.17; O 150: 0.53 1.99 -1.64; Zn 60: 1.73 1.70 1.12; O 76: -1.99 -0.11 -1.93; O 85: -1.51 -1.13 2.36; O 142: 2.93 0.97 -0.42; Zn 53: -2.87 1.15 -0.57; Zn 48: -0.75 1.08 -2.87; Ga 13: -2.41 0.56 2.09; Zn 47: 3.19 -1.13 -0.69; O 93: -3.46 -0.26 0.68; O 151: -0.77 -3.35 0.99; Ga 30: 2.37 2.07 -1.77; Ga 5: -0.92 3.33 1.10; O 147: 0.86 3.35 1.36; Ga 35: 2.95 -0.25 2.48; Zn 51: 0.12 0.62 3.82; O 128: -0.89 -3.14 -2.12; Zn 39: -3.00 -2.12 1.44; Zn 50: 1.65 -2.57 -2.83", "about_this_form": ["Its H is bonded as at charge +1, and metals nearby trap the two further electrons. Except in Ga-rich films with no In, such forms nearly always lie over their site's form at +1 in HSE06, even with the Fermi level at the conduction edge.", "The film doesn't go back once this defect is undone, so its changes include a lasting rearrangement."], "atoms": [{"line": "O 1s of atom 75", "is": "a hydroxyl's O", "neighbours_(and_how_many_O_each_metal_has)": "Ga at 1.91 Å (5 O), Zn at 1.97 Å (3 O); H at 0.970 Å", "from_the_defect_Å": 0.97, "in_the_perfect_film": "Ga at 1.86 Å (5 O), Zn at 1.87 Å (4 O), Zn at 1.98 Å (4 O)", "moved_from_there_Å": 0.42, "initial-state_shift_in_r²SCAN_eV": 0.47, "of_which_the_change_from_the_perfect_film_eV": 0.88, "shift_with_the_hole_eV": {"r²SCAN": 1.19, "LAK": 1.32, "HSE06": 1.21}}, {"line": "Zn 2p of atom 50", "is": "a metal with a share of the trapped electrons", "neighbours": "O at 1.92 and 1.93 Å; nearest metal Zn at 2.44 Å", "from_the_defect_Å": 4.16, "in_the_perfect_film": "O at 1.88, 1.94 and 1.99 Å; nearest metal Ga at 3.04 Å", "moved_from_there_Å": 1.07, "s_electrons_gained_in_r²SCAN": 0.07, "initial-state_shift_in_r²SCAN_eV": 1.16, "of_which_the_change_from_the_perfect_film_eV": 0.46, "shift_with_the_hole_eV": {"r²SCAN": 0.41, "LAK": 0.34, "HSE06": 0.43}}, {"line": "Zn 2p of atom 44", "is": "a metal with a share of the trapped electrons", "neighbours": "O at 1.93, 1.97 and 2.10 Å; nearest metal Zn at 2.44 Å", "from_the_defect_Å": 2.42, "in_the_perfect_film": "O at 1.87, 1.98, 2.03 and 2.11 Å; nearest metal Zn at 2.79 Å", "moved_from_there_Å": 2.3, "s_electrons_gained_in_r²SCAN": 0.06, "initial-state_shift_in_r²SCAN_eV": 1.05, "of_which_the_change_from_the_perfect_film_eV": 0.64, "shift_with_the_hole_eV": {"r²SCAN": 0.3, "LAK": 0.24, "HSE06": 0.33}}], "other_atoms_within_4_Å": {"columns": "the atom (and its neighbours), its distance from the defect in Å, its initial-state shift in r²SCAN, and the change in that from the perfect film, in eV", "rows": ["Ga 6 (5 O) 2.36 -0.17 0.17", "O 83 (Ga2Zn, was Ga2Zn2) 2.39 -0.13 -0.73", "O 98 (Ga2Zn2) 2.43 -0.05 0.08", "O 150 (GaZn2, was GaZn3) 2.64 -0.27 -0.46", "Zn 60 (4 O) 2.67 0.22 -0.07", "O 76 (GaZn3) 2.77 0.55 0.10", "O 85 (Ga2Zn2) 3.02 0.04 -0.10", "O 142 (GaZn3) 3.11 0.29 0.01", "Zn 53 (4 O) 3.14 0.00 -0.24", "Zn 48 (4 O) 3.16 0.41 0.05", "Ga 13 (5 O) 3.24 -0.07 -0.21", "Zn 47 (4 O) 3.46 -0.06 0.08", "O 93 (GaZn3) 3.53 -0.49 -0.12", "O 151 (Ga2Zn, was Ga2Zn2) 3.58 -0.37 0.05", "Ga 30 (4 O) 3.61 0.12 -0.06", "Ga 5 (4 O) 3.63 -0.14 -0.23", "O 147 (GaZn2) 3.72 -0.39 -0.11", "Ga 35 (4 O) 3.86 -0.24 -0.04", "Zn 51 (4 O) 3.87 -0.55 -0.01", "O 128 (GaZn2) 3.90 0.03 0.04", "Zn 39 (4 O, was 5 O) 3.95 -0.06 -0.01"]}, "initial-state_shifts_in_r²SCAN_of_the_cell's_89_O_other_than_a_hydroxyl's": {"mean_change_from_the_perfect_film_of_the_10_within_4_Å_eV": -0.12, "greatest_eV": {"here": 0.91, "at_the_same_sites_in_the_perfect_film": 0.87}, "number_over_+0.8_eV": {"here": 2, "at_the_same_sites_in_the_perfect_film": 2}}, "rough_addition_to_the_shifts_beside_the_defect_if_it_were_alone,_with_no_background_or_free_carriers,_as_a_point_charge_in_the_film's_calculated_static_permittivity_eV": -0.25, "mean_seconds_for_one_hole_on_16_vCPUs,_with_the_last_two_starting_from_r²SCAN's_orbitals": {"the start in PBEsol": 644, "r²SCAN": 530, "LAK": 526, "HSE06": 2559}, "run_times": ["r²SCAN ground state, with core levels and field gradients, in VASP, 2 runs (162 to 163 atoms): 400 to 685 s each on 16 vCPUs (AMD EPYC, Intel Xeon).", "single points with a core hole in r²SCAN, then LAK, then HSE06, in VASP, 3 runs (163 atoms): 2,534 to 7,112 s each on 16 vCPUs (AMD EPYC).", "LAK ground state, with core levels and field gradients, in VASP (163 atoms): 597 s on 16 vCPUs (AMD EPYC).", "HSE06 ground state, with core levels and field gradients, in VASP (163 atoms): 3,689 s on 16 vCPUs (Intel Xeon)."]}